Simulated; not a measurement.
{"formula": "InSnVCl6", "space_group": "P312", "property": "Mössbauer parameters", "of": {"nucleus": "119Sn"}, "method": {"name": "r²SCAN+rVV10", "program": "dft", "known_error": "In our tests its isomer shifts missed 27 measured ones by 0.12 mm/s on average, and its splittings were typically a quarter off, and too large for tin(II)."}, "notes": ["The parameters are for atoms at rest. Velocities are for the γ ray of 23.87 keV. They are calculated without the U, on the structure and in the magnetic order that r²SCAN+U+rVV10 gave. The splitting has the sign of eQVzz, for the excited level's tabulated quadrupole moment Q of −132 mb (Stone, IAEA, INDC(NDS)-0833, 2021).", "The hyperfine field rests on the calculated magnetic order, leaves out its orbital and dipolar parts, and isn't given as a value. At Sb in Pd₂MnSb it was 15% too large (Phys. Rev. C 13, OSTI 7362589).", "The isomer shift is against CaSnO₃ or SnO₂, from the density at the nucleus by a straight line that is fitted to the measured shifts of 27 sites. How well it ranks similar crystals hasn't been tested.", "Spin–orbit coupling is left out, which can move the gradients at and beside In and Sn. In our tests it moved some heavy elements' by next to nothing, and Bi's in Bi₂Se₃ by over half.", "The gradients are those of the magnetic state, whose order, uneven filling of the orbitals or slight distortion can give a site a gradient or an asymmetry that the structure's symmetry forbids.", "The remaining notes are on the crystal's structure and ground state.", "In our tests on five chlorides and bromides, the gap in r²SCAN with a U was up to 1.5 eV too narrow.", "r²SCAN+U+rVV10 can choose the wrong magnetic order, or give one to a crystal that really has none."], "caution": "The crystal's structure or ground state is in some doubt; see the notes after the results.", "structure": {"cell": {"a": 6.878, "c": 6.386}, "sites": [["In", "1a", 0, 0, 0], ["Sn", "1d", "1/3", "2/3", 0.5], ["V", "1f", "2/3", "1/3", 0.5], ["Cl", "6l", 0.388, 0.0438, 0.7194]], "relaxed_in": "r²SCAN+U+rVV10 (U = 1 eV on V)", "starting_structure": "a calculated one from the Alexandria database"}, "values": {"sites": {"Sn": {"isomer_shift_mm_per_s": 4.21, "quadrupole_splitting_mm_per_s": -0.3, "Vzz_1e21_V_per_m2": 3.63, "asymmetry": 0, "Vzz_axis": "along c", "contact_hyperfine_field_T": null}}}, "ground_state": {"method": "r²SCAN+U+rVV10", "program": "dft", "energy_above_hull_meV_per_atom": 137, "magnetic_order": "ferromagnetic", "kind_of_order_is_decided_in_this_method": false}, "notes_on_the_results": {"notes": ["At Sn the calculation gives a contact hyperfine field of −48.9 T, counted as positive along the crystal's net spin moment.", "By Löwdin's projections, Sn's valence shell holds 1.92 s and 1.32 p electrons, of which the p orbital along the axis of Vzz holds 0.41 electrons, and the two across it 0.46 each on average. These counts move charge from anions to cations, so they compare only between sites with like neighbours, and to about 0.03 electron. In our tests an imbalance of under 0.2 electron followed the gradient poorly. In a few test crystals an s electron was worth about +3.6 mm/s of shift, and a p electron −0.4.", "The remaining notes are on the crystal's structure and ground state.", "The magnetic order is undecided, since the lowest states are too close to rank with confidence.", "The gap depends on the order: in r²SCAN+U+rVV10 and on the same k-points, another state, with opposed spins and no net moment, has a gap that is 0.17 eV wider.", "The electrons with a U may settle in several states, and this is the lowest that a search found in this cell."]}, "run_times": {"this_property": ["r²SCAN+rVV10 single point, 3 runs (9 atoms, spin-polarised): from 58 s (4×4×4 k-mesh) to 96 s (150 k-points) on 4 vCPUs (Intel Xeon), summing to 3.8 min.", "r²SCAN+rVV10 single point with electric field gradients (9 atoms, 150 k-points, spin-polarised): 63 s on 4 vCPUs (Intel Xeon).", "Together these used 19 vCPU-minutes."]}}